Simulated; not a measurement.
{"formula": "Cr3PdN", "space_group": "P-4m2", "property": "core-level shift in X-ray photoemission", "of": {"line": "N 1s", "reference": "TiN, in space group 225"}, "method": {"name": "r²SCAN without spin–orbit coupling, with a core electron lifted to the Fermi level on one atom in a supercell of 40 atoms, and the valence electrons relaxed (ΔSCF). Our own script subtracts the reference crystal's result", "program": "VASP 6.6.1", "known_error": "Our only tests on magnets were ten lines of Fe, Co, Ni, NiO, Co₃Sn₂S₂, CuBi₂O₄ and VN (to which r²SCAN gives moments), of which divalent Cu's lay 1.5 eV below the measured one, and the others from 0.7 below to 0.4 above, while in ionic oxides without moments most lines were about 1 eV too high."}, "notes": ["The spins were started in the crystal's antiferromagnetic order. The reference, TiN, is calculated with no moments allowed, so any shift includes what the moments themselves do.", "A positive shift is a higher binding energy than the reference's. The initial-state part is from the level's depth in the ground state, and the screening part is positive where the hole is screened less well than in the reference. Satellites, vibrations and surfaces are left out.", "The level's depth is from the crystal's own cell, and the screening part from two runs of the supercell with the same settings, with the hole and without. There the hole's atom is a species of its own, and the others may have softer PAW files.", "The reference was calculated at its measured structure.", "The remaining notes are on the crystal's structure and ground state.", "A non-collinear magnetic order, of which none was calculated, may be lower.", "r²SCAN can give a metal moments that are too large, or that the real one lacks, and can choose the wrong order.", "r²SCAN's large moments on Cr made several metals' volumes over 5% too large in our tests.", "r²SCAN puts the magnetic metals Cr, Fe and Co too low in energy beside many of their compounds, so this crystal's energy above the hull may be too high."], "structure": {"cell": {"a": 3.943, "c": 4.037}, "sites": [["Cr", "1a", 0, 0, 0], ["Cr", "2g", 0, 0.5, 0.4733], ["Pd", "1b", 0.5, 0.5, 0], ["N", "1d", 0, 0, 0.5]], "relaxed_in": "r²SCAN", "starting_structure": "a calculated one from the Materials Project"}, "values": {"binding_energy_from_the_fermi_level_eV": 396.69, "binding_energy_shift_eV": -0.48, "initial_state_part_eV": -0.54, "screening_part_eV": 0.06, "counted_from": "the Fermi level", "reference_counted_from": "the Fermi level"}, "ground_state": {"method": "r²SCAN", "program": "our DFT code", "energy_above_hull_meV_per_atom": 24, "magnetic_order": "antiferromagnetic"}, "notes_on_the_results": {"notes": ["The remaining notes are on the crystal's structure and ground state.", "The crystal's relaxation began in space group Pm-3m with 5 atoms in the primitive cell, and didn't keep that symmetry."]}, "run_times": {"this_property": ["VASP, r²SCAN ground state with its core levels, 2 runs: 46 s (2 atoms, 22×22×22 k-mesh) and 6.2 min (10 atoms, 726 k-points, spin-polarised) on 16 vCPUs (AMD EPYC).", "VASP, r²SCAN ΔSCF core-level binding energy from a ground state and a core-hole run, 2 runs: 6.1 min (54 atoms, 4×4×4 k-mesh) and 16 min (40 atoms, 48 k-points, spin-polarised) on 16 vCPUs (AMD EPYC).", "Together these used 7.8 vCPU-hours.", "Its runs, timed or not, include those on its reference."]}}